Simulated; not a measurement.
{"formula": "Sc4W2Si3C3", "space_group": "C2/c", "property": "orbital make-up of the electronic states", "method": {"name": "r²SCAN, with Löwdin's projections of the states", "program": "our DFT code", "known_error": "In our tests on 61 crystals, our DFT code and VASP agreed within 0.05 eV on a centre and 1 point on a share nine times in ten, but another choice of orbitals often changes a share by 10 to 60% of itself, and typically moves a centre by 0.1 eV, or by 0.3 for an early metal's d and 0.7 for a metal's p."}, "notes": ["Our DFT code projects the states on free atoms' orbitals, made orthogonal by Löwdin's method, and our own script averages over energy, so counts and shares are approximate.", "A shell's centre is the mean energy of the middle 80% of its filled states, over all its element's atoms, and its marks are the means around their 10% and 90% points. Its count includes its share of the bonds, so a formally empty shell has one too.", "Energies are from the Fermi level, and states are counted down to −17 eV. A shell may have gaps between its marks, so its centre is a mean and needn't be a level. Weight in a distant band can pull a mark far out, and the centre too.", "Densities of states are of both spins, and are converged to about 5%, except beside narrow peaks and in dips. Those at the Fermi level are averaged over about 0.1 eV, so beside a steep edge they take in its tail.", "The rest of the states lies in shells that aren't named, such as most elements' outer s, or in no orbital, as between the atoms. Most metals' empty p shells aren't projected on, so their neighbours' counts and shares take in part of that weight.", "The d shell of Sc is wide enough to take in part of the neighbours' states, so its weight in the filled states and at the Fermi level can be too high.", "These states are calculated without spin–orbit coupling, which would split W 5d."], "structure": {"cell": {"a": 9.616, "b": 5.591, "c": 13.405, "beta": 103.9}, "sites": [["Sc", "8f", 0.1158, 0.0754, 0.1], ["Sc", "8f", 0.2127, 0.0897, 0.3996], ["W", "8f", 0.0625, 0.4115, 0.9196], ["Si", "4e", 0, 0.8413, 0.25], ["Si", "8f", 0.1307, 0.4572, 0.2488], ["C", "4c", 0.25, 0.25, 0], ["C", "8f", 0.0794, 0.2613, 0.4997]], "relaxed_in": "r²SCAN", "starting_structure": "a calculated one from the Open Quantum Materials Database"}, "values": {"filled_shells": {"Sc 3d": {"electrons_per_atom": 1.9, "centre_eV": -2.72, "lower_mark_eV": null, "upper_mark_eV": -0.5}, "W 5d": {"electrons_per_atom": 4.9, "centre_eV": -3.59, "lower_mark_eV": null, "upper_mark_eV": -0.7}, "Si 3p": {"electrons_per_atom": 2.9, "centre_eV": -3.51, "lower_mark_eV": null, "upper_mark_eV": -1.3}, "C 2p": {"electrons_per_atom": 3.3, "centre_eV": -3.72, "lower_mark_eV": -5.4, "upper_mark_eV": -1.9}}, "states_at_the_fermi_level_per_eV_per_atom": 0.3, "mean_states_per_eV_per_atom_in_ranges_from_the_fermi_level": {"−1.5 to 0 eV": 0.33, "−0.3 to 0 eV": 0.28, "0 to 0.3 eV": 0.27, "0 to 1.5 eV": 0.4}, "shares_at_the_fermi_level_percent": {"Sc 3d": 40, "W 5d": 30, "Si 3p": 16, "C 2p": 6, "the rest": 9}, "states_at_the_fermi_level_per_eV_per_atom_of_its_element": {"Sc 3d": 0.36, "W 5d": 0.54, "Si 3p": 0.19, "C 2p": 0.071}}, "ground_state": {"method": "r²SCAN", "program": "our DFT code", "energy_above_hull_meV_per_atom": 0, "magnetic_order": "none"}, "notes_on_the_results": {"notes": ["Part of Sc 3d lies far down, among the s bands, which pull its lower mark down to −7.9 eV, so that isn't given as a value.", "Part of W 5d lies far down, among the s bands, which pull its lower mark down to −8.3 eV, so that isn't given as a value.", "Part of Si 3p lies far down, among the s bands, which pull its lower mark down to −7.8 eV, so that isn't given as a value.", "Within 1.5 eV of the Fermi level the density of states, per eV and atom and averaged over about 0.1 eV, is highest (0.50) at +1.00 eV. Within 1.5 eV of the Fermi level it is lowest (0.14) at the lower end of that range."]}, "run_times": {"this_property": ["Our DFT code, r²SCAN single point with density of states (24 atoms, 8×8×8 k-mesh, 14×14×14 k-mesh for the density of states): 5.4 min on 16 vCPUs (AMD EPYC)."]}}